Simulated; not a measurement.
{"formula": "CuCd(SeO3)2", "space_group": "P2_1/c", "property": "relaxed structure and ground state", "method": {"name": "PBEsol", "program": "dft", "in_general": "The crystal is relaxed with density functional theory in a plane-wave PAW code, using PBEsol, a GGA functional, with spin. DFT starts from a learned potential's guess (PET-MAD or PET-OMat) where that lies near the starting structure, and from the starting structure too where the guess goes far. A few collinear magnetic orders are tried wherever a moment survives, and the relaxation keeps the starting symmetry unless such an order lowers it. All this is at 0 K, for perfectly ordered crystals, without zero-point energy, spin–orbit coupling, a Hubbard U or long-range dispersion forces."}, "structure": {"cell": {"a": 7.483, "b": 10.547, "c": 7.188, "beta": 93.72}, "sites": [["Cu", "4e", 0.1847, 0.0855, 0.48], ["Cd", "4e", 0.2389, 0.0486, 0.0217], ["Se", "4e", 0.0669, 0.7242, 0.743], ["Se", "4e", 0.4424, 0.6047, 0.1932], ["O", "4e", 0.0437, 0.6265, 0.9318], ["O", "4e", 0.0445, 0.6148, 0.5649], ["O", "4e", 0.1437, 0.2065, 0.2762], ["O", "4e", 0.2816, 0.013, 0.7144], ["O", "4e", 0.3677, 0.0114, 0.3357], ["O", "4e", 0.4836, 0.636, 0.4234]], "relaxed_in": "PBEsol", "starting_structure": "a measured one from the Crystallography Open Database", "before_relaxation": {"space_group": "P2_1/c", "cell": {"a": 7.515, "b": 10.394, "c": 7.257, "beta": 94.4}, "sites": [["Cu", "4e", 0.1835, 0.0819, 0.4769], ["Cd", "4e", 0.2396, 0.0497, 0.0134], ["Se", "4e", 0.0676, 0.7201, 0.7462], ["Se", "4e", 0.4468, 0.6071, 0.1975], ["O", "4e", 0.0433, 0.6198, 0.9278], ["O", "4e", 0.0477, 0.6139, 0.5687], ["O", "4e", 0.139, 0.2109, 0.2787], ["O", "4e", 0.2882, 0.011, 0.7123], ["O", "4e", 0.3685, 0.0144, 0.3305], ["O", "4e", 0.4866, 0.6382, 0.424]]}}, "values": {"volume_Å3_per_atom": 14.15, "density_g_per_cm3": 5.04, "formation_energy_eV_per_atom": -0.879, "band_gap_eV": 0.86, "least_direct_gap_eV": 0.86, "magnetic_order": "antiferromagnetic", "net_spin_moment_μB_per_formula_unit": 0.0, "largest_atomic_spin_moment_μB": 0.59}, "measured": ["Measured at an unlisted temperature: a = 7.515 Å, b = 10.394 Å, c = 7.257 Å and β = 94.40° (Cao et al., Dalton Transactions, 2015; COD 7035127). The relaxed volume is 0.2% larger. In the measured cell, the relaxed fractional coordinates put every atom within 0.08 Å of its measured place."], "notes_on_the_results": {"notes": ["Relaxed CuCd(SeO₃)₂: space group P2_1/c, 40 atoms in the primitive cell, 14.15 Å³ per atom, 5.04 g/cm³", "Neighbours: Cu has 5 O (4 at 1.91 to 1.95 and 1 at 2.49 Å). Cd has 7 O at 2.28 to 2.80 Å [1 more O at 3.18 Å]. Se1 and Se2 have 3 O at 1.70 to 1.75 Å [SeO₃ trigonal pyramid]. O1 has 1 Se at 1.72 Å and 2 Cu at 1.91 and 2.49 Å. O2 has 1 Se at 1.72 Å and 2 Cd at 2.28 and 2.29 Å. O3 and O5 have 1 Se at 1.73 to 1.75 Å, 1 Cu at 1.94 to 1.95 Å (Se–O–Cu 116°) and 1 Cd at 2.43 to 2.61 Å. O4 has 1 Se at 1.74 Å, 1 Cu at 1.95 Å (Se–O–Cu 115°) and 1 Cd at 2.28 Å. O6 has 1 Se at 1.70 Å and 2 Cd at 2.28 and 2.80 Å. The shortest Cd–Se distance is 3.10 Å, Cu–Cu 3.33 Å, Cu–Cd 3.37 Å and Cd–Cd 3.71 Å.", "Formation energy: −0.879 eV per atom, from fcc Cu (space group Fm-3m), hcp Cd (space group P6_3/mmc), trigonal Se (space group P3_121) and O₂ molecules.", "Magnetism: antiferromagnetic, with no net moment. Spins are parallel out to 5.00 Å, and opposed in all of the Cu–Cu pairs at 5.04 Å and in none at 6.72 Å. The spins form (100) layers 2.8 to 4.7 Å apart, two up and two down. The moments within atomic spheres, whose radii are about 0.4 of each atom's shortest bond and so grow with it, are Cu ±0.59, O1 ±0.09, O3 ±0.09, O4 ±0.06, O5 ±0.08 μB.", "This is the lowest state found from 14 collinear starts. On the structure relaxed from parallel spins, rougher runs with fewer k-points give the states these energies in meV per Cu, by the share of Cu–Cu pairs that are opposed: this order (none at 3.33 Å, none at 5.00 Å and all at 5.04 Å), −2.5; all at 3.33 Å, none at 5.00 Å and all at 5.04 Å, −1.4; parallel, 0; none at 3.33 Å, half at 5.00 Å and all at 5.04 Å, 0.0. With the full k-points, and relaxed only where that promised a gain, this state lies 2.5 meV per Cu below parallel spins. Relaxing this order promised next to no gain, so its structure is the one to which the parallel start relaxed. The list leaves out further states, from +0.5 up.", "Band gap (PBEsol): 0.86 eV, direct. That is in the zone of the magnetic cell, which is twice as large as the crystal's primitive cell and folds its bands."]}, "run_times": {"this_calculation": ["The learned potential PET-MAD, first guess at the structure, which DFT may not use (40 atoms): 17 s on 4 vCPUs (AMD EPYC).", "PBEsol single point, 20 runs (spin-polarised): from 11 s (40 atoms, 24 k-points, light settings) to 71 s (80 atoms, 42 k-points) on 16 vCPUs (AMD EPYC), summing to 7.4 min.", "PBEsol single point (40 atoms, 24 k-points, light settings): 21 s on 4 vCPUs (AMD EPYC).", "PBEsol relaxation (40 atoms, 36 k-points, spin-polarised, 8 steps): 51 s on 16 vCPUs (AMD EPYC).", "PBEsol single point with band energies, 2 runs (80 atoms, 42 k-points, spin-polarised): 96 s (bands at 29 k-points) and 3.4 min (bands at 75 k-points) on 16 vCPUs (AMD EPYC).", "Together these used 3.6 vCPU-hours."]}}